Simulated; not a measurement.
{"property": "hyperfine couplings of a paramagnetic defect, as ESR and ENDOR would see them", "host": "bixbyite Y₂O₃", "formula": "Y2O3", "defect": "Al on a site of Y next to a vacancy of O", "symbol": "Al_Y–v_O", "charge": -1, "spin_S": "1/2", "lies_on": "site 2 of Y's 2 kinds (6 O at a mean 2.28 Å in the crystal)", "method": "Every coupling is calculated by DFT, and not measured, in the plane-wave PAW program VASP 6.6.1 (a patched build), with the tensors as in Szász, Hornos, Marsman and Gali (Phys. Rev. B 88, 075202). Each is under its method's name: the screened hybrid HSE06; DD-PBE0, an unscreened hybrid with a share of 1/ε∞ = 0.267 of exact exchange (with ε∞ from r²SCAN in our DFT code); the meta-GGA r²SCAN; or the GGA PBEsol. With less exact exchange a trapped carrier tends to spread further. The cell has 160 sites, on r²SCAN's lattice from our DFT code, with the Γ point alone, a cutoff of 400 eV and the PAW files Al_GW, O and Y_sv. The starting structure and the spin came from an earlier search over sites, shapes and spins, in r²SCAN and HSE06 in our DFT code. HSE06 relaxed it at that spin, aiming at forces under 0.05 eV/Å. Each method was then made self-consistent at that one structure and spin, from HSE06's orbitals. The contact term includes VASP's perturbative term for the core's polarisation at O, which VASP finds with a GGA's potential in every method. It leaves out the frozen core's polarisation at Al and Y. The calculation is scalar-relativistic, with no spin–orbit coupling, and so has no g shift and no orbital term. It has no vibrations either. Nuclear spins, moments and abundances are from EasySpin's table, after Stone (IAEA INDC(NDS)-0658 and 0650).", "lab_check": "Couplings of a host's own d metal, or of a guest like it, with spin in its d shell are hardly checked, and may be as poor as those of other transition metals. For transition-metal guests' own nuclei, the method missed its check against 28 measured couplings: HSE06's median error in a coupling's size was 39%, with 8 within 30%. DD-PBE0's was 39%, r²SCAN's 51% and PBEsol's 48%. Even the 16 d³ and d⁵ ions of V to Fe, which have little orbital moment, were all too small in size in HSE06, by 30 to 57%. The 5 d⁷ and d⁸ ions of Co, Ni and Cu, whose orbital term is left out, were all too large, by 15 to 216%. For nuclei other than transition-metal guests' own, the method passed its check against 73 measured couplings of 45 centres: HSE06's median error in a coupling's size was 7%, with 65 within 30%. DD-PBE0's was 7%, r²SCAN's 10% and PBEsol's 19%. HSE06's median error in 16 measured quadrupole couplings' sizes was 8%, and 58 of 71 centres had the point group of their source's model. Signs weren't checked, and many of the measured values were read from abstracts or from others' tables. Another 8 measured centres have no finished calculation.", "known_error": "In tests in HSE06 on a few centres, the largest coupling of the atom with the most spin changed by up to 7% in a cell twice as large (5 centres, in SiC, AlN, Si₃N₄ and HfO₂), by up to 3% with a higher cutoff and finer grids (9 centres), and by under 1% when relaxed further (10). In the first two of those tests, weaker couplings changed by up to 11% and 6%. All of those were at the Γ point. For five more centres in smaller cells of InGaZnO₄, In₂O₃ and ZnO, three of them at a mean-value point, the higher cutoff and finer grids changed none by over 4%. In narrower gaps the spin reaches further, and the errors are larger: for Se⁺ in Si, in PBEsol, 512 sites on a mesh changed the nearest Si's coupling by about 20%, and a weaker one by over a factor of two. Each PAW file was tested on a few small radicals or free ions, against all-electron X2C in PySCF in the same functional, with the coupling's operator by our own code. Each isotope below has VASP's error in a for the worst test with s-like spin, and for the worst with pure p or d spin, whose a comes from polarisation alone, where there was such a test. Those errors are percentages of the all-electron HSE06 value, and a positive one lies on the side away from zero. With p or d spin, much of r²SCAN's and PBEsol's difference from HSE06 in a is this error in the core's treatment, so b and the atoms' spins compare the functionals more fairly. The field gradients weren't tested in that way. Quadrupole couplings of B, Zn, Ga, Ge and In may be somewhat off. Searching 61 defects again, with three times the random moves, found a lower state at 7 of their 183 stable charges (4%).", "definitions": "Couplings are for H = S·A·I, with the state's whole spin S, and include the sign of the isotope's magnetic moment. The isotropic part a is the contact term. The axial part b is half of the dipolar principal value of largest size, so an axial tensor has a + 2b along its axis and a − b across it. At g = 2, 28.0 MHz splits a line by 1 mT. Vzz is the electric field gradient's principal value of largest size, and η is |Vxx − Vyy|/|Vzz|. In the methods other than HSE06, b and Vzz are from the principal values whose axes lie nearest to HSE06's. An atom's spin is the net spin, in electrons, of all the space that is nearer to it than to any other atom, so a vacancy's is shared among its neighbours. The parts by angular momentum are those within its PAW sphere, which misses much of a diffuse orbital and can take in some of a neighbour's. Places are in Å from the defect's middle. They and the axes are in the Cartesian frame of the primitive cell below. A small v is a vacancy.", "notes": ["Spin lies in the d shell of Y. Except in high-spin d⁵ and octahedral d³, the missing orbital term can change its couplings by up to a factor of three, or even their sign.", "The quadrupole coupling of Al may be somewhat too small, through its PAW file."], "structure_in_HSE06": {"in_words": "One Al lies 0.98 Å from a 6-fold site of Y, with 2 O at 1.80 to 1.81 Å. A 4-fold site of O is empty, 2.14 Å from the Al.", "atoms_as_element_x_y_z_spin": ["Al 0.77 0.44 0.60 0.11", "O 1.60 0.00 2.13 0.03", "O 1.60 1.90 -0.05 0.01", "Y 0.47 -2.02 -1.59 0.22", "Y -2.30 1.02 -1.63 0.20", "Y -2.27 -1.70 0.74 0.09", "O -0.86 -3.23 -0.13 0.01", "O -3.60 -0.10 -0.14 0.02", "O -1.35 -0.71 2.42 -0.01", "O -1.37 2.57 -0.40 0.00", "O 1.57 -0.46 -2.75 0.04"]}, "spin_on_all_atoms_by_element": {"HSE06": {"Al": 0.11, "O": 0.27, "Y": 0.62}, "DD-PBE0": {"Al": 0.11, "O": 0.27, "Y": 0.62}, "r²SCAN": {"Al": 0.1, "O": 0.27, "Y": 0.62}, "PBEsol": {"Al": 0.12, "O": 0.28, "Y": 0.6}}, "isotopes": {"²⁷Al": {"I": "5/2", "γ/2π_MHz/T": 11.103, "Q_barn": 0.1466, "natural_abundance_percent": 100.0, "tests_on_radicals": {"with s-like spin": {"all_electron_a_in_HSE06_MHz": 640, "VASP's_error_percent": {"HSE06": -1, "r²SCAN": -5, "PBEsol": 0}}, "with pure p spin": {"all_electron_a_in_HSE06_MHz": -118, "VASP's_error_percent": {"HSE06": 4, "r²SCAN": 11, "PBEsol": -4}}, "VASP's_error_in_b_in_HSE06_percent": 0}}, "⁸⁹Y": {"I": "1/2", "γ/2π_MHz/T": -2.095, "natural_abundance_percent": 100.0, "tests_on_radicals": {"with pure d spin": "none", "with s-like spin": {"all_electron_a_in_HSE06_MHz": -782, "VASP's_error_percent": {"HSE06": 3, "r²SCAN": 4, "PBEsol": 3}}, "VASP's_error_in_b_in_HSE06_percent": 8}}, "¹⁷O": {"I": "5/2", "γ/2π_MHz/T": -5.774, "Q_barn": -0.0256, "natural_abundance_percent": 0.038, "tests_on_radicals": {"with s-like spin": {"all_electron_a_in_HSE06_MHz": -275, "VASP's_error_percent": {"HSE06": 3, "r²SCAN": 15, "PBEsol": 6}}, "with pure p spin": {"all_electron_a_in_HSE06_MHz": -58.8, "VASP's_error_percent": {"HSE06": 5, "r²SCAN": 69, "PBEsol": 19}}, "VASP's_error_in_b_in_HSE06_percent": 2}}}, "about_the_shells": "No symmetry was imposed on the runs. The approximate point group has those of the crystal's operations that keep the nearby atoms within 0.07 Å (0.2 Å in a flexible network, if its bonds match), and the main spins and their couplings within 15%, in HSE06 or on a mesh if one was run. Spins and tensors are averaged over it, since the supercell and its k-point often have less symmetry than the defect. Where they split like nuclei by more than that, the group found is too low. A shell is the nuclei of one element that lie about as far from the defect's middle and whose principal values match within about 5% of the largest, by symmetry or by chance. Its values are their mean, and its place, neighbours and axis are those of one of them. Only the defect's own atoms, those with the most spin and the most strongly coupled are given, and none that lies nearly as close to the defect's image in the next cell. The values are for one frozen structure, whose spin can be gathered on fewer atoms than ESR finds. A real centre that hops or tunnels between like distortions shows their average, and one on another of the host's sites may differ.", "approximate_point_group": "C1", "shells": [{"nucleus": "²⁷Al", "count": 1, "role": "the defect's own", "place_Å": "0.77 0.44 0.60", "from_the_nearest_atom_with_the_most_spin_Å": 3.31, "neighbours": "2 O at 1.80 to 1.81 Å", "spin_on_each_atom": {"HSE06": 0.108, "DD-PBE0": 0.108, "r²SCAN": 0.103, "PBEsol": 0.12}, "spin_in_its_sphere_in_HSE06": {"s": -0.012, "p": 0.015, "d": 0.007}, "isotropic_a_MHz": {"HSE06": -117, "DD-PBE0": -119, "r²SCAN": -129, "PBEsol": -59.5}, "axial_b_MHz": {"HSE06": 16.6, "DD-PBE0": 16.8, "r²SCAN": 17.6, "PBEsol": 13.3}, "principal_values_in_HSE06_MHz": [-143, -124, -83.6], "axis_of_b_in_HSE06": "-0.47 0.73 0.51", "quadrupole_coupling_eQVzz/h_MHz": {"HSE06": 20.7, "DD-PBE0": 20.7, "r²SCAN": 19.5, "PBEsol": 19.7}, "η_in_HSE06": 0.43}, {"nucleus": "⁸⁹Y", "count": 1, "place_Å": "-2.30 1.02 -1.63", "from_the_nearest_atom_with_the_most_spin_Å": 4.12, "neighbours": "5 O at 2.18 to 2.34 Å", "spin_on_each_atom": {"HSE06": 0.201, "DD-PBE0": 0.202, "r²SCAN": 0.201, "PBEsol": 0.183}, "spin_in_its_sphere_in_HSE06": {"s": 0.016, "p": 0.041, "d": 0.056, "f": 0.002}, "isotropic_a_MHz": {"HSE06": -76.2, "DD-PBE0": -76.8, "r²SCAN": -78.1, "PBEsol": -70.9}, "axial_b_MHz": {"HSE06": -5.51, "DD-PBE0": -5.59, "r²SCAN": -6.1, "PBEsol": -4.94}, "principal_values_in_HSE06_MHz": [-87.2, -71.1, -70.4], "axis_of_b_in_HSE06": "-0.66 0.71 -0.24"}, {"nucleus": "⁸⁹Y", "count": 1, "place_Å": "-2.27 -1.70 0.74", "from_the_nearest_atom_with_the_most_spin_Å": 3.62, "neighbours": "5 O at 2.15 to 2.37 Å", "spin_on_each_atom": {"HSE06": 0.089, "DD-PBE0": 0.089, "r²SCAN": 0.086, "PBEsol": 0.082}, "spin_in_its_sphere_in_HSE06": {"s": 0.005, "p": 0.02, "d": 0.026, "f": 0.002}, "isotropic_a_MHz": {"HSE06": -26.1, "DD-PBE0": -26.3, "r²SCAN": -25.4, "PBEsol": -24.5}, "axial_b_MHz": {"HSE06": -2.98, "DD-PBE0": -3.02, "r²SCAN": -3.3, "PBEsol": -2.73}, "principal_values_in_HSE06_MHz": [-32.1, -23.5, -22.7], "axis_of_b_in_HSE06": "-0.42 -0.47 0.77"}, {"nucleus": "⁸⁹Y", "count": 1, "role": "the one with the most spin in HSE06", "place_Å": "0.47 -2.02 -1.59", "neighbours": "5 O at 2.24 to 2.36 Å", "spin_on_each_atom": {"HSE06": 0.223, "DD-PBE0": 0.224, "r²SCAN": 0.221, "PBEsol": 0.207}, "spin_in_its_sphere_in_HSE06": {"s": 0.005, "p": 0.036, "d": 0.102, "f": 0.003}, "isotropic_a_MHz": {"HSE06": -17.4, "DD-PBE0": -17.8, "r²SCAN": -18.7, "PBEsol": -13.8}, "axial_b_MHz": {"HSE06": -4.07, "DD-PBE0": -4.11, "r²SCAN": -4.2, "PBEsol": -3.98}, "principal_values_in_HSE06_MHz": [-25.6, -15.7, -10.9], "axis_of_b_in_HSE06": "0.89 -0.34 0.31"}, {"nucleus": "¹⁷O", "count": 1, "place_Å": "1.60 0.00 2.13", "from_the_nearest_atom_with_the_most_spin_Å": 4.39, "neighbours": "1 Al at 1.80 Å and 3 Y at 2.30 to 2.39 Å", "spin_on_each_atom": {"HSE06": 0.025, "DD-PBE0": 0.025, "r²SCAN": 0.026, "PBEsol": 0.024}, "spin_in_its_sphere_in_HSE06": {"s": 0.002, "p": 0.013}, "isotropic_a_MHz": {"HSE06": -14.3, "DD-PBE0": -14.8, "r²SCAN": -15.5, "PBEsol": -10.1}, "core's_part_of_a_in_HSE06_MHz": 2.19, "axial_b_MHz": {"HSE06": -3.94, "DD-PBE0": -4.01, "r²SCAN": -4.25, "PBEsol": -3.36}, "principal_values_in_HSE06_MHz": [-22.2, -11.2, -9.52], "axis_of_b_in_HSE06": "0.03 0.33 0.94", "quadrupole_coupling_eQVzz/h_MHz": {"HSE06": -0.87, "DD-PBE0": -0.87, "r²SCAN": -0.8, "PBEsol": -0.78}, "η_in_HSE06": 1.0}, {"nucleus": "¹⁷O", "count": 1, "place_Å": "-3.77 2.32 -2.71", "from_the_nearest_atom_with_the_most_spin_Å": 6.18, "neighbours": "4 Y at 2.24 to 2.34 Å", "spin_on_each_atom": {"HSE06": 0.009, "DD-PBE0": 0.009, "r²SCAN": 0.01, "PBEsol": 0.01}, "spin_in_its_sphere_in_HSE06": {"s": 0.001, "p": 0.005}, "isotropic_a_MHz": {"HSE06": -8.59, "DD-PBE0": -8.59, "r²SCAN": -9.29, "PBEsol": -8.66}, "core's_part_of_a_in_HSE06_MHz": 0.77, "axial_b_MHz": {"HSE06": -1.17, "DD-PBE0": -1.17, "r²SCAN": -1.25, "PBEsol": -1.17}, "principal_values_in_HSE06_MHz": [-10.9, -7.46, -7.38], "axis_of_b_in_HSE06": "0.54 -0.35 0.77", "quadrupole_coupling_eQVzz/h_MHz": {"HSE06": -0.62, "DD-PBE0": -0.63, "r²SCAN": -0.7, "PBEsol": -0.62}, "η_in_HSE06": 0.76}, {"nucleus": "¹⁷O", "count": 1, "place_Å": "4.14 -0.57 -0.26", "from_the_nearest_atom_with_the_most_spin_Å": 4.16, "neighbours": "4 Y at 2.25 to 2.31 Å", "spin_on_each_atom": {"HSE06": 0.025, "DD-PBE0": 0.025, "r²SCAN": 0.026, "PBEsol": 0.024}, "spin_in_its_sphere_in_HSE06": {"s": 0.001, "p": 0.006}, "isotropic_a_MHz": {"HSE06": -7.1, "DD-PBE0": -7.25, "r²SCAN": -8.7, "PBEsol": -5.61}, "core's_part_of_a_in_HSE06_MHz": 1.03, "axial_b_MHz": {"HSE06": -1.52, "DD-PBE0": -1.56, "r²SCAN": -1.89, "PBEsol": -1.4}, "principal_values_in_HSE06_MHz": [-10.1, -5.61, -5.56], "axis_of_b_in_HSE06": "1.00 -0.06 -0.06", "quadrupole_coupling_eQVzz/h_MHz": {"HSE06": -0.79, "DD-PBE0": -0.79, "r²SCAN": -0.84, "PBEsol": -0.76}, "η_in_HSE06": 0.43}, {"nucleus": "¹⁷O", "count": 1, "place_Å": "-3.35 -0.53 -3.03", "from_the_nearest_atom_with_the_most_spin_Å": 4.35, "neighbours": "4 Y at 2.25 to 2.34 Å", "spin_on_each_atom": {"HSE06": 0.027, "DD-PBE0": 0.027, "r²SCAN": 0.027, "PBEsol": 0.027}, "spin_in_its_sphere_in_HSE06": {"s": 0.001, "p": 0.005}, "isotropic_a_MHz": {"HSE06": -7.03, "DD-PBE0": -7.14, "r²SCAN": -7.71, "PBEsol": -6.54}, "core's_part_of_a_in_HSE06_MHz": 0.85, "axial_b_MHz": {"HSE06": -1.35, "DD-PBE0": -1.38, "r²SCAN": -1.66, "PBEsol": -1.18}, "principal_values_in_HSE06_MHz": [-9.73, -5.78, -5.58], "axis_of_b_in_HSE06": "0.87 -0.35 0.35", "quadrupole_coupling_eQVzz/h_MHz": {"HSE06": -0.83, "DD-PBE0": -0.84, "r²SCAN": -0.92, "PBEsol": -0.79}, "η_in_HSE06": 0.56}], "agreement_between_methods": {"about": "Each is against HSE06. The overlap is 1 − Σ|s − s′|/Σ(|s| + |s′|) over all atoms, and is 1 where their spins are the same. The counts and the mean are over the shells above that have a principal value of 5 MHz or more in HSE06, and the mean is of the changes' sizes, in the principal value whose axis lies nearest to that of HSE06's largest. DD-PBE0 has nearly HSE06's share of exact exchange in this host, so their agreement is little test.", "DD-PBE0": {"overlap_of_the_atoms'_spins": 1.0, "shells_with_the_same_sign_of_a": "8 of 8", "same_strongest_shell": true, "mean_change_in_the_largest_principal_value_percent": 2}, "r²SCAN": {"overlap_of_the_atoms'_spins": 0.98, "shells_with_the_same_sign_of_a": "8 of 8", "same_strongest_shell": true, "mean_change_in_the_largest_principal_value_percent": 9}, "PBEsol": {"overlap_of_the_atoms'_spins": 0.95, "shells_with_the_same_sign_of_a": "8 of 8", "same_strongest_shell": false, "mean_change_in_the_largest_principal_value_percent": 16}}, "host_crystal": {"space_group": "Ia-3", "primitive_cell_Å": ["5.3045 5.3045 5.3045", "5.3045 -5.3045 -5.3045", "-5.3045 5.3045 -5.3045"], "supercell_matrix": [[-1, 1, 0], [0, -1, 1], [1, 2, 1]], "nearest_image_Å": 15}, "run_times": ["a rough start in PBEsol or PBEsol+U, an HSE06 relaxation, and the couplings in HSE06 and then in the three other methods, in VASP (159 atoms): 3,834 s on 32 vCPUs (Intel Xeon)."]}